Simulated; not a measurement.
{"formula": "ZrTi2Ni9", "space_group": "R3m", "property": "Bader charges", "method": {"name": "r²SCAN, with Bader's analysis of the density", "program": "our DFT code", "known_error": "In our tests on over 100 crystals, our DFT code's and VASP's mean charges of an element differed by 0.01 e in the median, and by about 0.3 e at most, in perchlorates, where our DFT code's match a calculation with all the electrons."}, "notes": ["Sites are numbered by element in the order of the structure's list, and are given only where an element's atoms differ by 0.05 e or more.", "A Bader charge is not an oxidation state: in a salt it's usually smaller, and in an alloy it also counts how the atoms share the space.", "Our own script averages the atoms' charges, and gives any maximum of the density on a bond between two like atoms of a non-metal or metalloid to those atoms.", "Electrons between the atoms, as in an electride, count as an atom's unless the density has a maximum there."], "structure": {"cell": {"a": 5.124, "c": 18.792}, "sites": [["Zr", "3a", 0, 0, 0], ["Ti", "3a", 0, 0, 0.2198], ["Ti", "3a", 0, 0, 0.4375], ["Ni", "9b", 0.1585, 0.8415, 0.778], ["Ni", "9b", 0.1631, 0.8369, 0.5511], ["Ni", "9b", 0.1733, 0.8267, 0.33]], "relaxed_in": "r²SCAN", "starting_structure": "a calculated one from the Materials Project"}, "values": {"mean_charges_e": {"Zr": 1.56, "Ti": 1.48, "Ni": -0.5}, "charges_of_unlike_sites_e": {"Ni1": -0.5, "Ni2": -0.47, "Ni3": -0.53}, "mean_basin_volumes_Å3": {"Zr": 11.7, "Ti": 9.1, "Ni": 12.5}}, "ground_state": {"method": "r²SCAN", "program": "our DFT code", "energy_above_hull_meV_per_atom": 19, "magnetic_order": "none"}, "run_times": {"this_property": ["Our DFT code, r²SCAN single point with Bader charges (12 atoms, 675 k-points): 2.2 min on 4 vCPUs (Intel Xeon)."]}}